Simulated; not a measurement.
{"formula": "La3InGe2", "space_group": "Immm", "property": "plasma frequency and Fermi velocity", "method": {"name": "r²SCAN", "program": "The DFT code and BoltzTraP2 26.3.1", "known_error": "In our tests on 28 metals, its plasma frequencies missed the measured ones by 13% in the median and were mostly too high, most of all in the magnets Fe and FeSn, at 1.7 and 2.6 times the measured."}, "notes": ["BoltzTraP2 interpolated the bands from 503 irreducible k-points. The sums over the Fermi surface are at 300 K, without spin–orbit coupling. The plasma frequency is Drude's, unscreened. All electrons are taken to have one mean free path λ, which isn't calculated. Correlations that make electrons heavier are left out.", "These are the figures of the magnetic order that is given, and can change much with that order."], "caution": "The crystal's structure or ground state is in some doubt; see the notes after the results.", "structure": {"cell": {"a": 4.549, "b": 4.674, "c": 16.357}, "sites": [["La", "2a", 0, 0, 0], ["La", "4j", 0.5, 0, 0.3266], ["In", "2c", 0.5, 0.5, 0], ["Ge", "4j", 0.5, 0, 0.1393]], "relaxed_in": "r²SCAN", "starting_structure": "a calculated one from the Alexandria database"}, "values": {"plasma_frequency_eV": 1.99, "rms_fermi_velocity_1e5_m_per_s": 2.49, "resistivity_times_mean_free_path_1e-16_ohm_m2": 34.1, "lowest_plasma_frequency_eV": 1.68, "highest_plasma_frequency_eV": 2.37, "resistivity_times_mean_free_path_along_best_axis_1e-16_ohm_m2": 24.6, "resistivity_times_mean_free_path_along_worst_axis_1e-16_ohm_m2": 53.2, "spin_polarisation_of_current_percent": 20}, "ground_state": {"method": "r²SCAN", "program": "dft", "energy_above_hull_meV_per_atom": 108, "magnetic_order": "ferromagnetic", "kind_of_order_is_decided_in_this_method": false}, "notes_on_the_results": {"notes": ["The plasma frequency is 2.37 eV along b, 1.86 along c and 1.68 along a, with a root mean square of 1.99.", "The resistivity times λ is 24.6 × 10⁻¹⁶ Ω m² along b, 35.2 along c and 53.2 along a, with a harmonic mean of 34.1.", "The mean plasma frequency is 1.55 eV for the majority spin and 1.26 eV for the minority spin, which add in squares. In these sums the two spins have 0.40 and 0.32 states per eV and atom, with root-mean-square velocities of 2.59 and 2.36 × 10⁵ m/s. With one relaxation time, the current's spin polarisation is 20%, in favour of the majority spin.", "The remaining notes are on the crystal's structure and ground state.", "The magnetic order is undecided, since the lowest states are too close to rank with confidence. DFT often gives a metal weak moments that the real one lacks, so this one's may not be real."]}, "run_times": {"this_property": ["r²SCAN single point with band energies, 5 runs (6 atoms, 512 k-points, spin-polarised): from 20 s (bands at 73 k-points) to 54 s (bands at 503 k-points) on 16 vCPUs (Intel Xeon), summing to 3.0 min.", "BoltzTraP2, band interpolation and Boltzmann transport, 3 runs (6 atoms): from 5 s (10 bands, 73 irreducible k-points) to 6 s (10 bands, 503 irreducible k-points) on 4 vCPUs (AMD EPYC), summing to 16 s.", "Together these used 49 vCPU-minutes."]}}